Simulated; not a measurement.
{"series": "the step X• + H₂ → X–H + H (X is the site's own atom), at the dangling bonds in a stack of HfO₂ on GaN(0001)", "what_changes": "the site", "about": "These values are gathered from the members' own records, and the series may have further members that aren't given here. A pair of members is compared in the methods that have both. The methods disagree on it if two put it in opposite orders, each by more than any stated margin, and it's otherwise too close to tell if one is within that margin. Signs are counted likewise. A percentage is null where the mean size is within the margin. Agreement between methods doesn't show that they're right.", "quantities": [{"quantity": "the barrier from the start, in eV", "methods_and_checks": ["Plane-wave PAW DFT, with waves that fade out about a cutoff of 510 eV and end at 561, the one k-point (¼, ¼, ¼) and 0.01 eV of Gaussian smearing. A learned potential proposed each route, and r²SCAN and HSE06 each relaxed its ends and its elastic band, unless a member's note says otherwise. The other hybrids are single points on HSE06's path, and the other functionals on r²SCAN's. Each member has its own lowest route, so the partner atoms can differ, as well as what the series changes. A route has a start and an end. Each is this route's own local minimum, with the reactants or the products side by side, and their lowest form can lie well under it. A site alone was relaxed once from the clean stack's structure, with no search for lower forms. Against 10 measured activation energies of H₂'s reaction with dangling bonds and of the H's loss, with zero-point terms, HSE06 was 0.35 eV off on average (16% of their size). That missed our marks, but beat predicting no change between like cases. The others' mean misses were: HISS 0.36 eV (17%), r²SCAN 0.39 eV (18%). At the Si and Ge of a channel, its barriers counted from H₂ in the gas were on average 0.33 eV too low (21%), and its energies to free an H atom 0.48 eV too high (18%). Some of the measured barriers count from H₂ dissolved in the oxide, which could move that first error by 0.1 eV (6%) either way. Those are all in Si, SiGe, SiC or SiO₂, and no other material's, passivant's or step's energy was checked."]}, {"quantity": "the reverse barrier, in eV", "methods_and_checks": ["Plane-wave PAW DFT, with waves that fade out about a cutoff of 510 eV and end at 561, the one k-point (¼, ¼, ¼) and 0.01 eV of Gaussian smearing. A learned potential proposed each route, and r²SCAN and HSE06 each relaxed its ends and its elastic band, unless a member's note says otherwise. The other hybrids are single points on HSE06's path, and the other functionals on r²SCAN's. Each member has its own lowest route, so the partner atoms can differ, as well as what the series changes. A route has a start and an end. Each is this route's own local minimum, with the reactants or the products side by side, and their lowest form can lie well under it. A site alone was relaxed once from the clean stack's structure, with no search for lower forms. Against 10 measured activation energies of H₂'s reaction with dangling bonds and of the H's loss, with zero-point terms, HSE06 was 0.35 eV off on average (16% of their size). That missed our marks, but beat predicting no change between like cases. The others' mean misses were: HISS 0.36 eV (17%), r²SCAN 0.39 eV (18%). At the Si and Ge of a channel, its barriers counted from H₂ in the gas were on average 0.33 eV too low (21%), and its energies to free an H atom 0.48 eV too high (18%). Some of the measured barriers count from H₂ dissolved in the oxide, which could move that first error by 0.1 eV (6%) either way. Those are all in Si, SiGe, SiC or SiO₂, and no other material's, passivant's or step's energy was checked."], "members": [{"member": "a dangling bond on Ga, backed by three N, at H165, 0.7 Å into the GaN from interface 1, the Ga face, (0001), of GaN under HfO₂", "note": "In HSE06 and r²SCAN the end reacted as it relaxed, so it was relaxed again with H264–H265 held apart, at about a learned potential's distance. It is no minimum, and energies that count from it depend on that distance. In HSE06 and r²SCAN the H that is given off ends bonded to Hf172, and not as a free atom. In HSE06 and r²SCAN the program warned that the band's barrier is doubtful. In HSE06 and r²SCAN no point of the path is higher than its end, which stands for the top.", "HSE06": 0.0, "HISS": 0.0, "LC-ωPBE": 0.0, "r²SCAN": 0.0, "r²SCAN+rVV10": 0.0, "RPBE": 0.0}, {"member": "a dangling bond on N, backed by three Ga, at H166, 1.2 Å into the GaN from interface 2, the N face, (000-1), of GaN under HfO₂", "note": "In HSE06 and r²SCAN the H that is given off ends bonded to N5, and not as a free atom. In r²SCAN another route's end, with the products placed otherwise, lies 0.09 eV under this one's, so the barrier from there is that much higher.", "HSE06": 2.49, "HISS": 2.64, "LC-ωPBE": 2.61, "r²SCAN": 2.27, "r²SCAN+rVV10": 2.24, "RPBE": 2.18}, {"member": "a dangling bond on N, backed by three Ga, at H168, 1.1 Å into the GaN from interface 2, the N face, (000-1), of GaN under HfO₂", "note": "In HSE06 the H that is given off ends bonded to N10, and not as a free atom. In HSE06 an atom over 5 Å away moves by over 0.4 Å between the ends, so the energies may include a change in the stack itself. In HSE06 and r²SCAN the start lies under 0.03 eV below the top, and so is hardly a minimum. In r²SCAN the H that is given off ends bonded to Hf230 and Hf252, and not as a free atom. The two paths differ in whether N10–Hf230, Hf178–O186, O206–Hf226, N10–H265, Hf184–O186, Hf230–O237, Hf230–H265 and Hf252–H265 change, so some of the functionals' spread may come from that.", "HSE06": 1.38, "HISS": 1.54, "LC-ωPBE": 1.44, "r²SCAN": 0.96, "r²SCAN+rVV10": 0.95, "RPBE": 0.9}], "agreement": {"margin": 0.05, "all methods": {"on_each_member's_sign": {"agree": 2, "disagree": 0, "too_close_to_tell": 1}, "on_each_pair's_order": {"agree": 3, "disagree": 0}}, "HISS against HSE06": {"on_each_member's_sign": {"agree": 2, "disagree": 0, "too_close_to_tell": 1}, "on_each_pair's_order": {"agree": 3, "disagree": 0}, "mean_difference": 0.103, "mean_absolute_difference_as_percent_of_the_mean_size": 8.0, "mean_absolute_difference_in_changes_between_members_as_percent_of_their_mean_size": 6.4}, "LC-ωPBE against HSE06": {"on_each_member's_sign": {"agree": 2, "disagree": 0, "too_close_to_tell": 1}, "on_each_pair's_order": {"agree": 3, "disagree": 0}, "mean_difference": 0.06, "mean_absolute_difference_as_percent_of_the_mean_size": 4.7, "mean_absolute_difference_in_changes_between_members_as_percent_of_their_mean_size": 4.8}, "r²SCAN against HSE06": {"on_each_member's_sign": {"agree": 2, "disagree": 0, "too_close_to_tell": 1}, "on_each_pair's_order": {"agree": 3, "disagree": 0}, "mean_difference": -0.213, "mean_absolute_difference_as_percent_of_the_mean_size": 16.5, "mean_absolute_difference_in_changes_between_members_as_percent_of_their_mean_size": 16.9}, "r²SCAN+rVV10 against HSE06": {"on_each_member's_sign": {"agree": 2, "disagree": 0, "too_close_to_tell": 1}, "on_each_pair's_order": {"agree": 3, "disagree": 0}, "mean_difference": -0.227, "mean_absolute_difference_as_percent_of_the_mean_size": 17.6, "mean_absolute_difference_in_changes_between_members_as_percent_of_their_mean_size": 17.3}, "RPBE against HSE06": {"on_each_member's_sign": {"agree": 2, "disagree": 0, "too_close_to_tell": 1}, "on_each_pair's_order": {"agree": 3, "disagree": 0}, "mean_difference": -0.263, "mean_absolute_difference_as_percent_of_the_mean_size": 20.4, "mean_absolute_difference_in_changes_between_members_as_percent_of_their_mean_size": 19.3}}}, {"quantity": "the reaction energy, in eV", "methods_and_checks": ["Plane-wave PAW DFT, with waves that fade out about a cutoff of 510 eV and end at 561, the one k-point (¼, ¼, ¼) and 0.01 eV of Gaussian smearing. A learned potential proposed each route, and r²SCAN and HSE06 each relaxed its ends and its elastic band, unless a member's note says otherwise. The other hybrids are single points on HSE06's path, and the other functionals on r²SCAN's. Each member has its own lowest route, so the partner atoms can differ, as well as what the series changes. A route has a start and an end. Each is this route's own local minimum, with the reactants or the products side by side, and their lowest form can lie well under it. A site alone was relaxed once from the clean stack's structure, with no search for lower forms. Against 10 measured activation energies of H₂'s reaction with dangling bonds and of the H's loss, with zero-point terms, HSE06 was 0.35 eV off on average (16% of their size). That missed our marks, but beat predicting no change between like cases. The others' mean misses were: HISS 0.36 eV (17%), r²SCAN 0.39 eV (18%). At the Si and Ge of a channel, its barriers counted from H₂ in the gas were on average 0.33 eV too low (21%), and its energies to free an H atom 0.48 eV too high (18%). Some of the measured barriers count from H₂ dissolved in the oxide, which could move that first error by 0.1 eV (6%) either way. Those are all in Si, SiGe, SiC or SiO₂, and no other material's, passivant's or step's energy was checked."], "members": [{"member": "a dangling bond on Ga, backed by three N, at H165, 0.7 Å into the GaN from interface 1, the Ga face, (0001), of GaN under HfO₂", "note": "In HSE06 and r²SCAN the end reacted as it relaxed, so it was relaxed again with H264–H265 held apart, at about a learned potential's distance. It is no minimum, and energies that count from it depend on that distance. In HSE06 and r²SCAN the H that is given off ends bonded to Hf172, and not as a free atom. In HSE06 and r²SCAN the program warned that the band's barrier is doubtful. In HSE06 and r²SCAN no point of the path is higher than its end, which stands for the top.", "HSE06": 0.87, "HISS": 0.81, "LC-ωPBE": 0.73, "r²SCAN": 0.82, "r²SCAN+rVV10": 0.81, "RPBE": 0.98}, {"member": "a dangling bond on N, backed by three Ga, at H166, 1.2 Å into the GaN from interface 2, the N face, (000-1), of GaN under HfO₂", "note": "In HSE06 and r²SCAN the H that is given off ends bonded to N5, and not as a free atom. In r²SCAN another route's end, with the products placed otherwise, lies 0.09 eV under this one's, so the barrier from there is that much higher.", "HSE06": -2.27, "HISS": -2.31, "LC-ωPBE": -2.27, "r²SCAN": -2.03, "r²SCAN+rVV10": -2.0, "RPBE": -1.95}, {"member": "a dangling bond on N, backed by three Ga, at H168, 1.1 Å into the GaN from interface 2, the N face, (000-1), of GaN under HfO₂", "note": "In HSE06 the H that is given off ends bonded to N10, and not as a free atom. In HSE06 an atom over 5 Å away moves by over 0.4 Å between the ends, so the energies may include a change in the stack itself. In HSE06 and r²SCAN the start lies under 0.03 eV below the top, and so is hardly a minimum. In r²SCAN the H that is given off ends bonded to Hf230 and Hf252, and not as a free atom. The two paths differ in whether N10–Hf230, Hf178–O186, O206–Hf226, N10–H265, Hf184–O186, Hf230–O237, Hf230–H265 and Hf252–H265 change, so some of the functionals' spread may come from that.", "HSE06": -1.36, "HISS": -1.45, "LC-ωPBE": -1.34, "r²SCAN": -0.95, "r²SCAN+rVV10": -0.94, "RPBE": -0.9}], "agreement": {"margin": 0.05, "all methods": {"on_each_member's_sign": {"agree": 3, "disagree": 0}, "on_each_pair's_order": {"agree": 3, "disagree": 0}}, "HISS against HSE06": {"on_each_member's_sign": {"agree": 3, "disagree": 0}, "on_each_pair's_order": {"agree": 3, "disagree": 0}, "mean_difference": -0.0633, "mean_absolute_difference_as_percent_of_the_mean_size": 4.2, "mean_absolute_difference_in_changes_between_members_as_percent_of_their_mean_size": 1.6}, "LC-ωPBE against HSE06": {"on_each_member's_sign": {"agree": 3, "disagree": 0}, "on_each_pair's_order": {"agree": 3, "disagree": 0}, "mean_difference": -0.04, "mean_absolute_difference_as_percent_of_the_mean_size": 3.6, "mean_absolute_difference_in_changes_between_members_as_percent_of_their_mean_size": 5.1}, "r²SCAN against HSE06": {"on_each_member's_sign": {"agree": 3, "disagree": 0}, "on_each_pair's_order": {"agree": 3, "disagree": 0}, "mean_difference": 0.2, "mean_absolute_difference_as_percent_of_the_mean_size": 15.6, "mean_absolute_difference_in_changes_between_members_as_percent_of_their_mean_size": 14.6}, "r²SCAN+rVV10 against HSE06": {"on_each_member's_sign": {"agree": 3, "disagree": 0}, "on_each_pair's_order": {"agree": 3, "disagree": 0}, "mean_difference": 0.21, "mean_absolute_difference_as_percent_of_the_mean_size": 16.7, "mean_absolute_difference_in_changes_between_members_as_percent_of_their_mean_size": 15.3}, "RPBE against HSE06": {"on_each_member's_sign": {"agree": 3, "disagree": 0}, "on_each_pair's_order": {"agree": 3, "disagree": 0}, "mean_difference": 0.297, "mean_absolute_difference_as_percent_of_the_mean_size": 19.8, "mean_absolute_difference_in_changes_between_members_as_percent_of_their_mean_size": 11.1}}}, {"quantity": "the top's height over the separated reactants, with the site neutral, any molecule in the gas and any carrier at the band edge of GaN, in eV", "methods_and_checks": ["Plane-wave PAW DFT, with waves that fade out about a cutoff of 510 eV and end at 561, the one k-point (¼, ¼, ¼) and 0.01 eV of Gaussian smearing. A learned potential proposed each route, and r²SCAN and HSE06 each relaxed its ends and its elastic band, unless a member's note says otherwise. The other hybrids are single points on HSE06's path, and the other functionals on r²SCAN's. Each member has its own lowest route, so the partner atoms can differ, as well as what the series changes. A route has a start and an end. Each is this route's own local minimum, with the reactants or the products side by side, and their lowest form can lie well under it. A site alone was relaxed once from the clean stack's structure, with no search for lower forms. Against 10 measured activation energies of H₂'s reaction with dangling bonds and of the H's loss, with zero-point terms, HSE06 was 0.35 eV off on average (16% of their size). That missed our marks, but beat predicting no change between like cases. The others' mean misses were: HISS 0.36 eV (17%), r²SCAN 0.39 eV (18%). At the Si and Ge of a channel, its barriers counted from H₂ in the gas were on average 0.33 eV too low (21%), and its energies to free an H atom 0.48 eV too high (18%). Some of the measured barriers count from H₂ dissolved in the oxide, which could move that first error by 0.1 eV (6%) either way. Those are all in Si, SiGe, SiC or SiO₂, and no other material's, passivant's or step's energy was checked."]}, {"quantity": "the reaction energy between the separated reactants and products, in eV", "methods_and_checks": ["Plane-wave PAW DFT, with waves that fade out about a cutoff of 510 eV and end at 561, the one k-point (¼, ¼, ¼) and 0.01 eV of Gaussian smearing. A learned potential proposed each route, and r²SCAN and HSE06 each relaxed its ends and its elastic band, unless a member's note says otherwise. The other hybrids are single points on HSE06's path, and the other functionals on r²SCAN's. Each member has its own lowest route, so the partner atoms can differ, as well as what the series changes. A route has a start and an end. Each is this route's own local minimum, with the reactants or the products side by side, and their lowest form can lie well under it. A site alone was relaxed once from the clean stack's structure, with no search for lower forms. Against 10 measured activation energies of H₂'s reaction with dangling bonds and of the H's loss, with zero-point terms, HSE06 was 0.35 eV off on average (16% of their size). That missed our marks, but beat predicting no change between like cases. The others' mean misses were: HISS 0.36 eV (17%), r²SCAN 0.39 eV (18%). At the Si and Ge of a channel, its barriers counted from H₂ in the gas were on average 0.33 eV too low (21%), and its energies to free an H atom 0.48 eV too high (18%). Some of the measured barriers count from H₂ dissolved in the oxide, which could move that first error by 0.1 eV (6%) either way. Those are all in Si, SiGe, SiC or SiO₂, and no other material's, passivant's or step's energy was checked."]}]}